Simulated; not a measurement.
{"formula": "ScGaAl2", "space_group": "P4/mmm", "property": "optical response and colour of a metal", "method": {"name": "r²SCAN", "program": "dft", "known_error": "In our tests on 21 metals, its reflectance near 633 nm missed the measured one by 4 percentage points in the median, but by 19 to 28 in copper, TiN and AuAl₂, and in an earlier test by 38 in VN."}, "notes": ["The spectrum is that of independent particles, without local fields or spin–orbit coupling. The free electrons' damping isn't calculated, but taken as 0.1 eV. The transitions between bands are smeared by 0.1 eV, and their lifetimes, which would smooth peaks and dips, are left out.", "A reflectance is a flat surface's at normal incidence, and the colour is that of its mirror reflection in daylight. They and ε are means over polarisations. The film is free-standing and has that mean ε, and the sunlight is AM1.5G. The sphere is far smaller than the wavelength, and a value for a range is a mean over photon energy.", "The lowest plasmon is taken as the first energy at which ε₁ rises through zero with an ε₂ under 2, or under 5 if that zero is sharp. The strongest peak of energy loss can lie far higher. Over 8 eV ε₁ often grazes zero, so the plasmon can be many eV wide, and another zero could have counted. Its energy hasn't been tested against measurement."], "values": {"unscreened_plasma_energy_of_free_electrons_eV": 6.03, "least_unscreened_plasma_energy_over_polarisations_eV": 5.95, "polarisation_of_plasmon_and_onset": "none, as they are those of the mean ε", "lowest_plasmon_eV": 15.23, "interband_onset_eV": null, "reflectance_percent": {"450 nm": 66, "550 nm": 65, "633 nm": 61, "650 nm": 60}, "permittivity_at_633_nm": {"ε1": 12, "ε2": 40}, "interband_ε2": {"0.5 eV": 6.5, "0.75 eV": 9.8, "1 eV": 14, "1.25 eV": 15, "1.5 eV": 21, "2 eV": 40, "3 eV": 18, "5 eV": 13}, "colour_CIELAB": {"L*": 84, "a*": -3, "b*": -2, "C*": 3}, "sunlight_absorbed_by_an_opaque_piece_percent": 39, "daylight_through_a_10_nm_film_percent": 10, "width_of_hyperbolic_range_eV": 0.0, "absorption_of_a_small_sphere_in_water_um2_per_um3": {"400 to 700 nm": 8.8, "700 to 1350 nm": 5.1}, "mean_interband_ε2_from_800_to_2500_nm": 13}, "structure": {"cell": {"a": 4.065, "c": 4.072}, "sites": [["Sc", "1a", 0, 0, 0], ["Ga", "1c", 0.5, 0.5, 0], ["Al", "2e", 0, 0.5, 0.5]], "relaxed_in": "r²SCAN", "starting_structure": "a calculated one from the Alexandria database"}, "ground_state": {"method": "r²SCAN", "program": "dft", "energy_above_hull_meV_per_atom": 0, "magnetic_order": "none"}, "notes_on_the_results": {"notes": ["The free electrons' plasma energy is 6.03 eV (5.9 across c and 6.2 along c). The mean ε₁ first rises through zero at 1.10 eV, but with an ε₂ of 17 that is too damped to count as a plasmon. The lowest zero that is sharp, or has little loss, is the plasmon at 15.23 eV.", "Up to 8 eV, the mean ε₂ of the transitions between bands has local peaks of 40 at 2.1 eV and 14 at 4.7 eV. It is already over 1 at 0.3 eV, the lowest energy that is looked at, so no onset is given. A clear window, in which it stays under 1 just above the plasmon, is looked for only where the plasmon lies under 5 eV.", "Between 0.5 and 5 eV, a small sphere of it in water absorbs with its most prominent peak at 1.10 eV, where its cross-section for each volume is 6.9 μm² per μm³ and ε is −1.7 + 13i for the polarisation that absorbs most. By 5 eV that cross-section has risen further, to 38. The sphere's plasmon needs ε₁ near −3.5 and a small ε₂.", "From 2.18 eV to 2.36 eV, ε₁ is negative for one polarisation and positive for another. But to count as hyperbolic it has to be larger in size than ε₂ in both, and no such range is 0.05 eV wide. Within that stretch it comes nearest at 2.26 eV, where ε is −5.1 + 40i across c and 4.8 + 40i along c."]}, "run_times": {"this_property": ["r²SCAN single point with independent-particle optics (4 atoms, 864 k-points, 42 bands, k·p interpolation between the k-points): 32 s on 4 vCPUs (AMD EPYC)."]}}